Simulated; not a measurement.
{"formula": "RbKBeH4", "space_group": "Cmcm", "property": "relaxed structure and formation energy", "method": {"name": "r²SCAN", "program": "dft", "known_error": "On compounds other than oxides and halides in our tests, it missed measured formation enthalpies by 0.06 eV per atom and volumes by 1.6% on average. Its competing phases and elements may have used any of our builds. Put on one zero, their energies agreed within 0.13 meV per atom in nine of ten, but about one magnetic run in fifty ended in another state."}, "notes": ["A learned potential took the relaxation's first steps, and DFT finished it. No distortion of lower symmetry was looked for, except any that an order of spins or orbitals brings, so the crystal may be unstable against one.", "The hull is built from a list of measured and predicted phases of these elements, in the same method. Most of those were relaxed by a learned potential and then loosely by DFT, which in a few left the potential's cell as it was.", "The formation energy leaves out zero-point energy, which matters with so much hydrogen.", "A label such as H1 counts that element's sites, in the structure's order.", "The formation energy is relative to bcc Rb, bcc K, hcp Be and H₂ molecules.", "Our list of phases has no other structure of this formula, so none was compared.", "The gap in r²SCAN is typically 20 to 30% too narrow, by our tests."], "values": {"formation_energy_eV_per_atom": -0.334, "energy_above_hull_meV_per_atom": 40, "cohesive_energy_eV_per_atom": 2.44, "band_gap_eV": 4.79, "gap_is_direct": false, "least_direct_gap_eV": 4.94, "density_g_per_cm3": 1.96, "volume_Å3_per_atom": 16.63, "magnetic_order": "none", "dimensions_of_bonding": 3, "is_polar": false, "nearest_neighbours_Å": {"Be–H": 1.44, "K–H": 2.72, "Rb–H": 2.73}, "neighbours": {"Rb": "6 H (4 at 2.73 and 2 at 2.94 Å)", "K": "8 H (2 at 2.72, 2 at 2.84 and 4 at 3.00 Å)", "Be": "4 H (2 at 1.44 and 2 at 1.47 Å) [BeH₄ tetrahedron]", "H1": "1 Be at 1.47 Å, 1 Rb at 2.94 Å and 2 K at 3.00 Å", "H2": "1 Be at 1.44 Å, 2 K at 2.72 and 2.84 Å and 2 Rb at 2.73 Å"}, "shortest_distances_of_other_pairs_Å": {"K–Be": 3.09, "Rb–K": 3.67, "Rb–Be": 3.71}, "lowest_mixture_of_other_formulas": [{"formula": "K2BeH4", "space_group": "Pnma", "share_of_atoms": 0.5, "formation_energy_eV_per_atom": -0.379, "structure_is_by_analogy": true}, {"formula": "Rb2BeH4", "space_group": "Pnma", "share_of_atoms": 0.5, "formation_energy_eV_per_atom": -0.369, "structure_is_by_analogy": true}], "energy_above_that_mixture_meV_per_atom": 40}, "structure": {"cell": {"a": 5.281, "b": 9.766, "c": 9.032}, "sites": [["Rb", "4a", 0, 0, 0], ["K", "4c", 0, 0.2967, 0.25], ["Be", "4c", 0, 0.6328, 0.25], ["H", "8f", 0, 0.2812, 0.6166], ["H", "8g", 0.2219, 0.5479, 0.25]], "relaxed_in": "r²SCAN", "before_relaxation": {"source": "a calculated one from the Alexandria database", "space_group": "Cmcm", "cell": {"a": 5.353, "b": 9.845, "c": 8.908}, "sites": [["Rb", "4a", 0, 0, 0], ["K", "4c", 0, 0.3013, 0.25], ["Be", "4c", 0, 0.638, 0.25], ["H", "8f", 0, 0.2751, 0.6156], ["H", "8g", 0.2195, 0.5533, 0.25]]}}, "notes_on_the_results": {"notes": ["No moments survive from a start with parallel spins.", "The band gap is indirect, from Γ to the zone-boundary point k = (0, 1, 0). The least direct gap lies at the zone-boundary point k = (0, 1, 0). Here k is in the reciprocal axes of the conventional cell."]}, "run_times": {"relaxation_and_ground_state": ["The learned potential PET-MAD, first guess at the structure, which DFT may not use (14 atoms): 16 s on 4 vCPUs (Intel Xeon).", "r²SCAN single point, 2 runs (14 atoms): 8 s (180 k-points) and 9 s (48 k-points, spin-polarised) on 4 vCPUs (Intel Xeon).", "r²SCAN relaxation (14 atoms, 48 k-points, 6 steps): 12 s on 4 vCPUs (Intel Xeon).", "r²SCAN single point with band energies, 2 runs (14 atoms, 48 k-points): 5 s (bands at 8 k-points) and 11 s (bands at 55 k-points) on 4 vCPUs (Intel Xeon).", "Together these used 4.1 vCPU-minutes."]}}